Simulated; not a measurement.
{"formula": "MgRhAuZn", "space_group": "F-43m", "property": "plasma frequency and Fermi velocity", "method": {"name": "r²SCAN", "program": "The DFT code and BoltzTraP2 26.3.1", "known_error": "In our tests on 28 metals, its plasma frequencies missed the measured ones by 13% in the median and were mostly too high, most of all in the magnets Fe and FeSn, at 1.7 and 2.6 times the measured."}, "notes": ["BoltzTraP2 interpolated the bands from 120 irreducible k-points. The sums over the Fermi surface are at 300 K, without spin–orbit coupling. The plasma frequency is Drude's, unscreened. All electrons are taken to have one mean free path λ, which isn't calculated. Correlations that make electrons heavier are left out."], "values": {"plasma_frequency_eV": 6.42, "rms_fermi_velocity_1e5_m_per_s": 6.45, "resistivity_times_mean_free_path_1e-16_ohm_m2": 8.91}, "structure": {"cell": {"a": 6.204}, "sites": [["Mg", "4a", 0, 0, 0], ["Rh", "4c", 0.25, 0.25, 0.25], ["Au", "4d", 0.75, 0.75, 0.75], ["Zn", "4b", 0.5, 0.5, 0.5]], "relaxed_in": "r²SCAN", "starting_structure": "a calculated one from the Alexandria database"}, "ground_state": {"method": "r²SCAN", "program": "dft", "energy_above_hull_meV_per_atom": 68, "magnetic_order": "none"}, "notes_on_the_results": {"notes": ["On their own k-mesh, these sums have 0.57 states per eV and atom at the Fermi level."]}, "run_times": {"this_property": ["r²SCAN single point with band energies, 3 runs (4 atoms, 9×9×9 k-mesh): from 10 s (bands at 56 k-points) to 20 s (bands at 320 k-points) on 4 vCPUs (Intel Xeon), summing to 42 s.", "BoltzTraP2, band interpolation and Boltzmann transport, 2 runs (4 atoms, 3 bands): 6 s (56 irreducible k-points) and 7 s (120 irreducible k-points) on 4 vCPUs (AMD EPYC).", "Together these used 3.7 vCPU-minutes."]}}